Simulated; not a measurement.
{"formula": "V4Ir5Ga", "space_group": "P4/mmm", "property": "relaxed structure and formation energy", "method": {"name": "r²SCAN", "program": "dft", "known_error": "On magnetic metals in our tests, it missed measured formation enthalpies by 0.08 eV per atom and volumes by 2% on average. Its competing phases and elements may have used any of our builds. Put on one zero, their energies agreed within 0.13 meV per atom in nine of ten, but about one magnetic run in fifty ended in another state."}, "notes": ["A learned potential took the relaxation's first steps, and DFT finished it. No distortion of lower symmetry was looked for, except any that an order of spins or orbitals brings, so the crystal may be unstable against one.", "The values with spin–orbit coupling rest on a further run, with no atom moved and the spins started along c. All the others leave it out.", "The hull is built from a list of measured and predicted phases of these elements, in the same method. Most of those were relaxed by a learned potential and then loosely by DFT, which in a few left the potential's cell as it was.", "In our tests the cohesive energies of 22 transition metals missed by 0.4 eV per atom on average, and a compound carries its elements' errors in proportion.", "The states at the Fermi level are averaged over about 0.1 eV.", "A label such as V1 counts that element's sites, in the structure's order.", "The formation energy is relative to bcc V, fcc Ir and α-Ga.", "Our list of phases has no other structure of this formula, so none was compared.", "r²SCAN can give a metal moments that are too large, or that the real one lacks, and can choose the wrong order."], "caution": "Some of these results are doubtful; see the notes after them.", "values": {"formation_energy_eV_per_atom": -0.556, "energy_above_hull_meV_per_atom": 31, "cohesive_energy_eV_per_atom": 6.27, "band_gap_eV": 0.0, "states_at_fermi_level_per_eV_per_atom": 0.61, "unenhanced_sommerfeld_coefficient_mJ_per_K2_per_mol_of_atoms": 1.44, "density_g_per_cm3": 14.89, "volume_Å3_per_atom": 13.77, "magnetic_order": "antiferromagnetic", "kind_of_order_is_decided_in_this_method": true, "net_moment_μB_per_formula_unit": 0.0, "formation_energy_with_spin_orbit_eV_per_atom": -0.547, "band_gap_with_spin_orbit_eV": 0.0, "states_at_fermi_level_with_spin_orbit_per_eV_per_atom": 0.65, "dimensions_of_bonding": 3, "is_polar": false, "nearest_neighbours_Å": {"V–Ir": 2.63, "Ir–Ga": 2.65}, "neighbours": {"V1": "8 Ir (4 at 2.65 and 4 at 2.66 Å) and 4 V at 2.78 Å [cuboctahedron]", "V2": "8 Ir (4 at 2.63 and 4 at 2.68 Å) and 4 V at 2.78 Å [cuboctahedron]", "Ir1": "8 V at 2.66 Å and 4 Ir at 2.78 Å [cuboctahedron]", "Ir2": "8 V (4 at 2.65 and 4 at 2.68 Å) and 4 Ir at 2.78 Å [cuboctahedron]", "Ir3": "4 V at 2.63 Å, 4 Ga at 2.65 Å and 4 Ir at 2.78 Å [cuboctahedron]", "Ga": "8 Ir at 2.65 Å and 4 Ga at 2.78 Å [cuboctahedron]"}, "shortest_distances_of_other_pairs_Å": {"V–Ga": 3.51}, "lowest_mixture_of_other_formulas": [{"formula": "VIr", "space_group": "Cmmm", "share_of_atoms": 0.76, "formation_energy_eV_per_atom": -0.605, "structure_is_from": "the Materials Project"}, {"formula": "Ir3Ga5", "space_group": "P-4n2", "share_of_atoms": 0.16, "formation_energy_eV_per_atom": -0.517, "structure_is_from": "the Materials Project"}, {"formula": "VIr3", "space_group": "P6_3/mmc", "share_of_atoms": 0.08, "formation_energy_eV_per_atom": -0.554, "structure_is_from": "the Materials Project"}], "energy_above_that_mixture_meV_per_atom": 31}, "structure": {"cell": {"a": 2.78, "c": 17.817}, "sites": [["V", "2g", 0, 0, 0.1008], ["V", "2g", 0, 0, 0.3029], ["Ir", "1c", 0.5, 0.5, 0], ["Ir", "2h", 0.5, 0.5, 0.2008], ["Ir", "2h", 0.5, 0.5, 0.4005], ["Ga", "1b", 0, 0, 0.5]], "relaxed_in": "r²SCAN", "before_relaxation": {"source": "a calculated one from the Alexandria database", "space_group": "P4/mmm", "cell": {"a": 2.779, "c": 18.123}, "sites": [["V", "2g", 0, 0, 0.1006], ["V", "2g", 0, 0, 0.3019], ["Ir", "1c", 0.5, 0.5, 0], ["Ir", "2h", 0.5, 0.5, 0.2001], ["Ir", "2h", 0.5, 0.5, 0.3991], ["Ga", "1b", 0, 0, 0.5]]}}, "notes_on_the_results": {"notes": ["The VIr₃ in the mixture lies 19 meV per atom below a measured form, which is in space group Pm-3m (COD 1538096).", "In its magnetic order, a distortion shifts atoms by up to 0.02 Å, which is averaged out in the structure that is given."]}, "run_times": {"relaxation_and_ground_state": ["The learned potential PET-OMat, first guess at the structure, which DFT may not use (10 atoms): 11 s on 4 vCPUs (AMD EPYC).", "r²SCAN single point, 10 runs (10 atoms): from 12 s (392 k-points, light settings) to 36 s (512 k-points, spin-polarised, light settings) on 4 vCPUs (AMD EPYC), summing to 4.5 min.", "r²SCAN single point, 16 runs (spin-polarised): from 14 s (10 atoms, 676 k-points) to 75 s (40 atoms, 128 k-points, light settings) on 16 vCPUs (AMD EPYC), summing to 9.5 min.", "r²SCAN relaxation, 7 runs (spin-polarised): from 20 s (10 atoms, 676 k-points, 4 steps) to 2.8 min (40 atoms, 200 k-points, 6 steps) on 16 vCPUs (AMD EPYC), summing to 7.0 min.", "r²SCAN single point, 12 runs (20 atoms, spin-polarised, light settings): from 75 s to 2.9 min (both of those: 200 k-points) on 16 vCPUs (AMD EPYC), summing to 22 min.", "r²SCAN relaxation, with its SCF unconverged (20 atoms, 168 k-points, spin-polarised): 3.0 min on 16 vCPUs (AMD EPYC).", "r²SCAN relaxation (20 atoms, 168 k-points, spin-polarised, 5 steps): 31 min on 16 vCPUs (AMD EPYC).", "r²SCAN single point with band energies (40 atoms, 200 k-points, bands at 110 k-points, spin-polarised): 3.6 min on 16 vCPUs (AMD EPYC).", "r²SCAN single point with density of states (40 atoms, 32 k-points, 256-point k-mesh for the density of states, spin-polarised): 73 s on 16 vCPUs (AMD EPYC).", "r²SCAN+SOC single point with density of states (40 atoms, 32 k-points, 256-point k-mesh for the density of states): 5.2 min on 16 vCPUs (AMD EPYC).", "Together these used 22 vCPU-hours."]}}